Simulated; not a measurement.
{"material": "amorphous Hf₆₀La₄₀ oxide", "nominal_atomic_percent": {"Hf": 21.43, "La": 14.29, "O": 64.29}, "how_its_cells_were_made": "The learned potential PET-MAD-S 1.6 cooled 6 melts of about 98 atoms (starting temperature 4300 to 4500 K) at 95 to 300 K/ps, with its pressure corrected to DFT's, to 45% of their starting temperature, and then to 300 K in a few ps. VASP, in r²SCAN+rVV10 without spin, then relaxed each glass's atoms and volume at 0 K. Springs kept the hot anions from pairing. So fast a quench leaves more disorder than a real glass has, and the composition may really crystallise or unmix.", "cell": "Number 4 of 6. One cell's values scatter about the glass's.", "atoms_in_the_cell": {"Hf": 21, "La": 14, "O": 63}, "structure": {"method": "A learned potential's quench, last relaxed in r²SCAN+rVV10 by our DFT code.", "cubic_cell_side_angstrom": 11.193, "positions_angstrom": {"Hf": [[2.53, 4.78, 3.7], [0.32, 8.7, 9.99], [4.66, 9.73, 8.31], [8.38, 3.62, 4.65], [3.88, 4.39, 8.38], [2.42, 0.88, 7.09], [4.78, 10.17, 4.58], [1.08, 6.12, 8.48], [0.43, 0.4, 1.31], [8.8, 6.09, 6.75], [0.49, 6.49, 5.32], [3.77, 7.19, 10.13], [10.96, 9.28, 6.81], [3.1, 10.42, 10.86], [7.38, 3.83, 8.61], [9.63, 5.76, 2.8], [0.41, 3.37, 6.93], [5.05, 2.71, 5.96], [0.18, 2.55, 4.11], [0.93, 10.23, 4.23], [9.32, 9.26, 1.15]], "La": [[10.41, 0.6, 9.44], [5.42, 4.48, 0.66], [8.16, 8.75, 4.58], [5.85, 1.27, 9.96], [7.94, 0.69, 6.7], [9.42, 6.07, 10.57], [1.54, 7.75, 2.08], [5.76, 8.73, 1.43], [7.37, 0.79, 2.8], [4.74, 6.93, 6.05], [9.03, 2.81, 0.67], [3.45, 1.55, 2.84], [1.58, 4.07, 0.38], [7.84, 8.68, 9.01]], "O": [[7.83, 8.22, 0.13], [1.1, 7.56, 7.0], [4.4, 9.27, 6.44], [0.07, 4.89, 9.79], [10.38, 7.51, 8.79], [1.47, 10.49, 6.2], [3.43, 5.06, 10.31], [7.24, 7.25, 6.22], [10.8, 5.32, 7.11], [5.13, 4.65, 6.8], [10.22, 10.3, 5.13], [8.04, 5.89, 8.59], [3.43, 6.41, 8.16], [0.11, 2.04, 0.13], [10.79, 7.83, 0.55], [9.06, 7.59, 2.62], [6.82, 2.35, 4.79], [0.86, 0.88, 3.26], [0.03, 9.8, 2.3], [0.84, 8.27, 4.39], [0.42, 6.0, 3.24], [2.5, 0.58, 1.03], [2.66, 6.3, 4.98], [7.81, 4.32, 10.63], [9.53, 5.4, 4.8], [0.83, 1.75, 8.11], [9.17, 10.1, 7.58], [0.9, 4.33, 5.1], [6.81, 1.94, 0.82], [3.82, 3.0, 1.06], [6.49, 10.65, 8.42], [3.54, 0.25, 8.87], [5.44, 8.04, 8.98], [5.54, 3.7, 9.49], [0.47, 10.07, 8.5], [2.83, 5.68, 1.97], [7.77, 9.8, 2.39], [4.05, 3.58, 4.28], [6.84, 10.67, 5.08], [1.44, 3.32, 2.73], [7.96, 4.24, 6.59], [10.25, 4.78, 1.18], [3.32, 8.67, 0.69], [6.38, 2.22, 7.5], [9.54, 0.27, 1.07], [3.63, 2.57, 7.45], [9.65, 9.71, 10.31], [1.89, 4.37, 7.86], [8.49, 2.16, 9.1], [2.91, 10.17, 3.73], [9.51, 2.49, 3.26], [9.97, 2.65, 5.79], [7.9, 4.6, 2.92], [0.96, 10.37, 10.96], [5.11, 10.49, 10.94], [3.03, 9.01, 9.34], [5.47, 8.39, 3.94], [9.92, 7.65, 5.94], [5.22, 6.76, 0.29], [4.13, 0.86, 5.6], [1.44, 2.01, 5.66], [5.25, 11.19, 2.85], [1.63, 7.09, 10.22]]}}, "density": {"method": "The volume that VASP's r²SCAN+rVV10 gave after the learned potential's quench.", "known_error": "It was 4% from the measured density (root mean square) in 45 oxide glasses and dense films.", "g_per_cm3": 7.93}, "thermal_conductivity": {"method": "Calculated by the harmonic theory of Allen and Feldman, in r²SCAN+rVV10 without spin, by our plane-wave PAW DFT code. That relaxed the cell's atoms again at its volume, to 0.003 eV/Å, and found its force constants by perturbation theory, at 500 eV and Γ. They were interpolated to 4×4×4 wavevectors, with the long-ranged forces of the Born charges. A mode's diffusivity sums its couplings to the others by the heat flux, and we gave that sum's delta function a Gaussian's standard deviation of 1 meV, which is four spacings of the lower half of the modes. The modes have Bose–Einstein statistics, and the structure is frozen at every temperature. Anharmonicity, the long free paths of sound waves, any electrons' heat and a film's interfaces are left out.", "known_error": "It usually reads low, and it failed its check on films. For about 55 bulk oxide glasses at room temperature, it gave a median 0.8 of the measured value, and 0.65 to 1.1 for eight in ten. About a quarter of those were measured as diffusivities, which we multiplied by our own heat capacities. For 19 oxide and nitride films the median was 0.8 too, but that range was 0.5 to 1.6, and it predicted the changes between one laboratory's films no better than assuming none. In–Zn and In–Ga–Zn oxides read 0.45 to 0.75, and no oxide of Hf or Zr could be checked. Other temperatures are nearly unchecked, and the cold values can be much lower still, as Si₃N₄'s was at 100 K.", "at_300_k_w_per_m_k": 0.754, "along_x_y_and_z_at_300_k_w_per_m_k": [0.668, 0.827, 0.768], "by_temperature_w_per_m_k": {"100 K": 0.403, "150 K": 0.54, "200 K": 0.639, "250 K": 0.707, "300 K": 0.754, "400 K": 0.811, "500 K": 0.842, "600 K": 0.86}}, "dielectric_response": {"method": "Perturbation theory in r²SCAN+rVV10 by our DFT code, on a shifted 2×2×2 mesh, with the ions' part from the harmonic modes at Γ. One soft mode can dominate that part in a cell.", "known_error": "These weren't themselves checked against measurements. In 356 oxide cells both constants were a median 2% above those of a method in VASP, whose static constant erred by about 25% against measured oxides. That one was 1.6 to 1.8 times too high for five of nine films with much La or Zr, and only 0.4 to 0.6 of the four highest measured constants, those of Nb₂O₅, SrTa₂O₆, LaLuO₃ and a bismuth borate.", "electronic_dielectric_constant": 4.24, "static_dielectric_constant": 21.9, "mean_born_charges_e": {"Hf": 4.81, "La": 4.2, "O": -2.54}}, "notes_on_the_results": {"remarks": ["1 of the 6 melts showed Bragg peaks at first, and ended amorphous only when cooled again, faster."]}, "run_times": ["r²SCAN+rVV10 relaxation, perturbation theory with a field and Allen–Feldman sums in our DFT code (98 atoms): 859 s on 16 vCPUs (AMD EPYC)."]}